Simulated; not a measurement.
{"formula": "Sc8Te", "space_group": "P-62m", "property": "phonon-limited electrical resistivity", "method": {"name": "Harmonic phonons and their coupling to the electrons by linear response in PBEsol, with spin–orbit coupling, and then the Boltzmann equation, whose result our own script scales to the converged plasma energy", "program": "dft", "known_error": "In our tests on 16 heavy metals it gave 0.6 to 1.3 times the measured resistivities, and typically 0.85 times."}, "notes": ["The mesh of phonons stands for a supercell 14 Å wide. The electrons' smearing of 0.4 eV, with which the phonons were calculated, can hide a weak charge-density wave. For the sums over the Fermi surface, the phonons and their coupling were interpolated onto a much denser mesh.", "The resistivity that is given without an axis is the inverse of the conductivity's mean over directions, the mean free path is a mean too, and the plasma energy a root mean square.", "Spin fluctuations are left out, and if they are strong here they would add to the resistivity.", "In our tests on 19 superconductors, which were without spin–orbit coupling, λ in PBEsol missed the value inferred from experiment by a factor of 1.4 on average.", "It's in PBEsol since we don't run r²SCAN's linear response with spin–orbit coupling."], "caution": "Some of these results are doubtful; see the notes after them.", "values": {"resistivity_300K_microohm_cm": 99, "resistivity_by_axis_300K_microohm_cm": {"a": 240, "c": 45}, "resistivity_rise_300K_percent_per_K": 0.36, "resistivity_77K_microohm_cm": 16, "resistivity_of_8nm_wire_along_best_of_three_axes_300K_microohm_cm": 51, "current_weighted_mean_free_path_300K_nm": 2.2, "drude_lifetime_300K_fs": 9.3, "electronic_thermal_conductivity_by_wiedemann_franz_300K_W_per_m_K": 7.4, "plasma_energy_eV": 2.3, "plasma_energy_by_axis_eV": {"a": 1.2, "c": 3.6}, "root_mean_square_fermi_speed_1e6_m_per_s": 0.21, "states_of_both_spins_at_fermi_level_per_eV_per_atom": 1.1, "electron_phonon_coupling_lambda": 0.34, "transport_electron_phonon_coupling": 0.47, "phonon_energy_below_which_half_of_the_transport_coupling_lies_meV": 15, "phonon_energy_below_which_half_of_the_resistivity_at_77K_lies_meV": 13}, "structure": {"cell": {"a": 8.477, "c": 3.535}, "sites": [["Sc", "2c", "1/3", "2/3", 0], ["Sc", "3f", 0.2801, 0, 0], ["Sc", "3g", 0.6141, 0, 0.5], ["Te", "1b", 0, 0, 0.5]], "relaxed_in": "r²SCAN", "starting_structure": "a guess, made by putting other elements into another crystal's structure, and relaxing or resizing it with learned potentials"}, "ground_state": {"method": "r²SCAN", "program": "dft", "energy_above_hull_meV_per_atom": 12, "magnetic_order": "none"}, "notes_on_the_results": {"notes": ["The values aren't for the structure given, but for the one to which it relaxes again in PBEsol without spin–orbit coupling, where its volume is 4.3% smaller.", "In μΩ cm, the resistivity is 1207 times the transport coupling, λ_tr, over the square of the plasma energy in eV, times 0.96 for how fully 300 K excites the phonons, and times 0.96 for the rest: the current favours the states that scatter least, and the bands change within kT of the Fermi level. The rise with temperature and the value at 77 K are by Ziman's formula, which at 77 K lay 10 to 80% above the full Boltzmann equation in our tests.", "The mean free path is so short that a real crystal's resistivity would begin to saturate, below the value given. The wire is a square one along c, the best of three directions at right angles, whose walls scatter every electron diffusely. Wires in other directions may differ: in our two tests on cubic metals, they gave up to 7% more in NiAl, and about twice as much in ReO₃.", "The mean free path isn't scaled to the converged plasma energy, and its convergence with the mesh for the Fermi surface wasn't checked. With an eighth of the points on the mesh for the Fermi surface, the resistivity comes out 2% lower, and the wire's differs by 1%. The full mesh's density of states is within 3% of the converged one. The phonons' own mesh wasn't refined."]}, "run_times": {"this_property": ["PBEsol single point, 2 runs (9 atoms): 7 s (63 k-points) and 22 s (504 k-points) on 4 vCPUs (AMD EPYC).", "PBEsol relaxation (9 atoms, 275 k-points, 6 steps): 24 s on 4 vCPUs (AMD EPYC).", "PBEsol+SOC DFPT electron–phonon coupling with its ground state, Boltzmann resistivity and Eliashberg equations (9 atoms, 128 k-points, 16-point q-mesh, 3,456-point fine k- and q-mesh): 24 min on 60 vCPUs (Intel Xeon).", "Together these used 24 vCPU-hours."]}}